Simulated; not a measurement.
{"formula": "Ge", "space_group": "Fd-3m", "property": "a dopant's or impurity's charge states, levels and formation energy", "of": {"defect": "interstitial O"}, "series": ["Guests between the atoms in Ge (Fd-3m)", "O between the atoms in different crystals"], "results": {"r²SCAN": {"method": {"name": "r²SCAN supercell at one k-point, searched from several starting structures in PBEsol, corrected for its size, and set against HSE06's band edges, with the energies of the states that are stable or nearly so from a larger supercell of 128 atoms at four k-points", "program": "VASP 6.6.1 for the supercells and the alignment of the band edges, and our DFT code for the host's permittivities, gap in HSE06 and competing phases, with our own scripts for the search, the relaxations and the size correction", "known_error": "As it's run here, against 10 measured levels of interstitials (all in Si or Ge), this method was 0.08 eV off on average, or 7% of the gap (18% at worst), where guessing mid-gap is 27% off. Any that it didn't find in the gap (2) count as at its edge. That passed our mark. For impurities of all sorts it missed our pass mark in Ge, since it lacked over a fifth of the levels and it often mistook the change from one guest to another: 29 levels were 24% of the gap off on average, and mostly too high. The tests of the method as it's run here weren't blind: the calculation, and our rules for which values count, were refined after results on those cases had been seen, though nothing was fitted to them. Formation energies were checked only for 8 interstitial 3d metals in Si, and were 0.43 eV (16%) from measured ones on average, and mostly too low.", "formation_energies": "They are VASP's, all raised by 0.01 eV, which is our DFT code's difference from it on single points at a charge of 0, each with its own elements. That is because VASP's PAW files here are lighter."}, "values": {"host_band_gap_in_HSE06_eV": 0.76, "stable_charges": [0], "further_charges_may_be_stable": true, "transition_levels": [], "formation_energy_with_fermi_level_at_valence_band_top_eV": {"0": 1.44}, "formation_energy_with_fermi_level_in_mid_gap_eV": 1.44, "growth_for_these_energies": {"favours_the_defect": "most", "chemical_potentials_from_elements_at_0_K_eV": {"O": -2.73}, "in_equilibrium_with": ["solid GeO₂ from the Materials Project"]}}, "bader_charges": {"method": "Bader's partition of r²SCAN's density in our DFT code, on VASP's structures and spins, in units of e. They are usually much smaller than formal charges.", "by_the_cell's_charge": {"0": {"guest": -1.27, "nearest_neighbours": [{"element": "Ge", "count": 2, "mean_charge": 0.58, "in_the_perfect_crystal": 0.0}]}}}, "second_code": {"method": "Our DFT code repeated the stable states in r²SCAN as single points on VASP's structures and spins, with its own PAW files and its own energies of the elements. It then searched each for a lower electronic state, with the spin free and the atoms held. The structures, the band edges, any change in a larger supercell and any hydrogen-like estimate are taken from the first calculation, so those aren't checked.", "formation_energy_from_the_elements_in_mid_gap": {"VASP_eV": -1.29, "dft_eV": -1.28, "difference_as_percent": 0.5}, "search_by_charge": {"0": "It found no state more than 0.05 eV lower."}}}, "HSE06": {"method": {"name": "HSE06 supercell at one k-point, with the atoms relaxed from where r²SCAN left them after a search in PBEsol, and corrected for its size, with r²SCAN's changes of energy in a larger supercell of 128 atoms at four k-points", "program": "Our DFT code, after the semilocal runs in VASP 6.6.1, with our own scripts for the search, the relaxations and the size correction", "known_error": "As it's run here, against 9 measured levels of interstitials (all in Si or Ge), this method was 0.13 eV off on average, or 12% of the gap (28% at worst), where guessing mid-gap is 26% off. Any that it didn't find in the gap (2) count as at its edge. That missed our pass mark, since it lacked over a fifth of the levels. It gave no value for 1 more. For impurities of all sorts it missed our pass mark in Ge, since it lacked over a fifth of the levels and it often mistook the change from one guest to another: 30 levels were 24% of the gap off on average, and mostly too high. The tests of the method as it's run here weren't blind: the calculation, and our rules for which values count, were refined after results on those cases had been seen, though nothing was fitted to them."}, "values": {"host_band_gap_eV": 0.76, "stable_charges": [0], "further_charges_may_be_stable": true, "transition_levels": []}}, "DD-RSH-CAM": {"method": {"name": "DD-RSH-CAM supercell at one k-point, with the atoms relaxed from where r²SCAN left them after a search in PBEsol, and corrected for its size, with r²SCAN's changes of energy in a larger supercell of 128 atoms at four k-points", "program": "Our DFT code, after the semilocal runs in VASP 6.6.1, with our own scripts for the search, the relaxations and the size correction", "known_error": "As it's run here, against 9 measured levels of interstitials (all in Si or Ge), this method was 0.23 eV off on average, or 20% of the gap (54% at worst), and mostly too high, where guessing mid-gap is 26% off. Any that it didn't find in the gap (2) count as at its edge. That missed our pass mark, since it lacked over a fifth of the levels. It gave no value for 1 more. For impurities of all sorts it missed our pass mark in Ge, since it lacked over a fifth of the levels and it often mistook the change from one guest to another: 30 levels were 23% of the gap off on average, and mostly too high. The tests of the method as it's run here weren't blind: the calculation, and our rules for which values count, were refined after results on those cases had been seen, though nothing was fitted to them."}, "values": {"host_band_gap_eV": 0.71, "stable_charges": [0], "further_charges_may_be_stable": true, "transition_levels": []}}}, "agreement": "The functionals r²SCAN, HSE06 and DD-RSH-CAM agree that this defect stays neutral, with no donor or acceptor level. Further charges may be stable in each. These results aren't independent: the hybrids start from r²SCAN's structures and spins, or from each other's, and try no other charge, and r²SCAN takes HSE06's band edges.", "formation_energy_from_the_elements_in_mid_gap": {"about": "The guest comes from its element at 0 K, and any atom that it replaces returns to its own, so no compound limits their chemical potentials. The Fermi level is in the middle of HSE06's gap, and each method has its own lowest charge there. The elements have r²SCAN's structures and magnetic orders in each method, but for weak moments and moves worth under 0.05 eV, and any change that r²SCAN found in a larger supercell is added in each. Unless it's noted otherwise, the r²SCAN and rev-vdW-DF2 values are VASP's, shifted by our DFT code's difference from it on single points in r²SCAN. The HSE06 value comes from the same code and supercells as its levels, with no dispersion forces. The rev-vdW-DF2 value comes from single points in VASP on r²SCAN's structures and spins, at each charge within 0.5 eV of the lowest in r²SCAN. HSE06's and rev-vdW-DF2's formation energies haven't been checked against measurements.", "r²SCAN": {"program": "VASP, shifted towards our DFT code", "charge": 0, "energy_eV": -1.28}, "HSE06": {"program": "our DFT code", "charge": 0, "energy_eV": -1.08, "by_charge_with_fermi_level_at_valence_band_top_eV": {"0": -1.08}}, "rev-vdW-DF2": {"program": "VASP, shifted towards our DFT code", "charge": 0, "energy_eV": -1.24}, "agreement": {"on_the_sign": "they agree", "spread_eV": 0.2, "spread_as_percent_of_the_mean_size": 17}}, "explaining_quantities": {"about": "These are for the first supercell, and the charges that came out stable, except those whose energy is only an estimate. Each functional relaxes from the last one's structure, and stops once it's predicted to gain under 8 meV more (16 in r²SCAN, after its first step), so distances may be a few hundredths of an Å off its own minimum, or still the last one's. One k-point can split bonds that should be equal, by as much as 6% for a soft centre in a narrow gap, and so a splitting of that size doesn't show a real distortion. A guest's move off its site may be false too. Orbitals are Kohn–Sham ones at the supercell's one k-point, which misses the band edges, and count from that functional's own valence-band top with no correction for the cell's charge, so they aren't transition levels. The nearest atoms needn't all be bonded.", "host_band_edges_on_r²SCAN's_structure_with_the_mean_potentials_aligned": {"r²SCAN": {"valence_band_top_eV": 0.0, "conduction_band_bottom_eV": 0.39}, "HSE06": {"valence_band_top_eV": -0.14, "conduction_band_bottom_eV": 0.62}}, "host_static_permittivity_in_r²SCAN_principal_values": [17.6, 17.6, 17.6], "r²SCAN": {"moments_and_shares": "within VASP's atomic spheres", "by_charge": {"0": {"nearest_atoms_Å": {"Ge": [1.8, 1.81, 2.76, 3.05]}, "largest_move_of_a_host_atom_Å": 0.43, "the_cell's_moment_μB": 0, "highest_filled_orbital": {"eV": -0.32, "percent_on_the_guest": 0}, "lowest_empty_orbital": {"eV": 1.08, "percent_on_the_guest": 0}}}}, "HSE06": {"moments_and_shares": "Hirshfeld's and Voronoi's, in our DFT code", "by_charge": {"0": {"nearest_atoms_Å": {"Ge": [1.75, 1.77, 2.79, 3.06]}, "largest_move_of_a_host_atom_Å": 0.43, "the_cell's_moment_μB": 0, "highest_filled_orbital": {"eV": -0.4, "percent_on_the_guest": 0}, "lowest_empty_orbital": {"eV": 1.46, "percent_on_the_guest": 0}}}}, "DD-RSH-CAM": {"moments_and_shares": "Hirshfeld's and Voronoi's, in our DFT code", "by_charge": {"0": {"nearest_atoms_Å": {"Ge": [1.74, 1.76, 2.79, 3.06]}, "largest_move_of_a_host_atom_Å": 0.41, "the_cell's_moment_μB": 0, "highest_filled_orbital": {"eV": -0.36, "percent_on_the_guest": 0}, "lowest_empty_orbital": {"eV": 1.35, "percent_on_the_guest": 0}}}}}, "structure": {"host": {"relaxed_in": "r²SCAN", "relaxed_by": "our DFT code", "origin_choice": 2, "cell": {"a": 5.676}, "sites": [["Ge", "8a", 0.125, 0.125, 0.125]], "starting_structure": "a measured one from the Crystallography Open Database"}, "defect_in_r²SCAN": {"supercell_vectors_Å": [[8.515, -8.515, 0.0], [8.515, 0.0, 8.515], [0.0, -8.515, 8.515]], "the_16_nearest_atoms_from_the_guest_by_charge_Å": {"0": [["Ge", -0.61, 0.65, 1.56], ["Ge", 1.28, -1.24, -0.33], ["Ge", -1.92, 1.97, 0.02], ["Ge", -0.3, -2.59, -1.57], ["Ge", 2.64, 0.35, -1.56], ["Ge", -3.14, 0.39, -1.42], ["Ge", -1.71, -1.04, -2.83], ["Ge", -1.76, -1.07, 2.82], ["Ge", -0.34, 3.19, -1.42], ["Ge", 1.09, 1.76, -2.83], ["Ge", 1.12, 1.81, 2.81], ["Ge", 2.45, -2.41, 1.44], ["Ge", -3.16, -2.46, 1.35], ["Ge", -1.73, -3.88, -0.05], ["Ge", 2.51, 3.21, 1.35], ["Ge", -0.32, 0.37, -4.29]]}}}, "notes": {"on all the methods": ["Charges from 0 to −2 were calculated, in a supercell of 54 atoms whose images lie 12.0 Å apart. There, at one mean-value k-point, away from Γ, VASP relaxed 22 defect structures with PBEsol, and then, with r²SCAN, the best at each charge that the defect held. A relaxation stops, often at its first step in the second functional, once it is predicted to gain under 4 meV more in the first or 8 meV in the second (16 after its first step), and that gain is counted. One that runs out of steps may have up to 50 meV left. The size correction (after Kumagai and Oba) uses a static permittivity of 17.6. Across a direct gap of only 0.35 eV that permittivity may be too large, and so the correction too small. Of the structures in PBEsol, 12 began from random places, at a charge of 0, and one of these came to no usable end. Where PBEsol left other forms near the best there, the lowest few were relaxed in r²SCAN too. Last, one in PBEsol began from the best structure of a nearby charge. That stage found no clearly lower state that is counted. Since the first supercell's size can decide between close structures, two more of them, at a charge of 0, were relaxed in r²SCAN in a larger one too. No clearly lower state came of that.", "No run was made at a positive charge, since the search stops where PBEsol shows no level of the defect's own for more holes, so such a state isn't ruled out.", "Only its likeliest places and some random ones were calculated, so a lower one may have been missed.", "A guest that takes a host atom's site, and leaves that atom between the others, can count as this defect too, but the search often misses such forms. The values aren't compared with those of the two as separate defects, which may cost less.", "Only the nearest neighbours are listed, so longer bonds may be left out.", "Every value leaves out spin–orbit coupling, which in r²SCAN narrows the host's gap by 0.09 eV (26%).", "The host was relaxed with its symmetry kept. On a coarser k-mesh that both codes took, VASP's gap with the supercell's PAW files differs from our DFT code's in HSE06 by −0.033 eV (−4.3%), and in DD-RSH-CAM by −0.028 eV (−4.0%).", "DD-RSH-CAM's share of exact exchange comes from the electronic permittivity in r²SCAN, and wasn't made self-consistent. Fitted to the screening in the random-phase approximation on r²SCAN's bands, its inverse range is 1.20 Å⁻¹.", "On r²SCAN's lattice Ge's conduction-band bottom lies at Γ in r²SCAN, and in HSE06 the valleys at Γ and L are level to within 0.01 eV. A shallow donor's estimate takes the mass at Γ, which is much lighter, so it is too shallow.", "The search can still miss a lower structure. In 91 settled defects of a random sample, twelve further random starting structures at each charge that they held lowered the least energy at some Fermi level by over 0.1 eV in 11, in r²SCAN's first supercell. The median of those falls was 0.4 eV (17% of the gap), and the largest 1.9 eV. Counting unstable charges too, 27 of 424 states fell by over 0.1 eV. This record's values include no such further random structures.", "To scale any error here, 0.1 eV is 13% of this crystal's gap in HSE06. The tests and other runs of ours that the methods' notes cite mostly used earlier builds of the programs."], "on r²SCAN": ["Aligned by the mean electrostatic potential, HSE06's valence-band top lies 0.14 eV below r²SCAN's, and its conduction-band bottom 0.23 eV above r²SCAN's, whose gap is 0.39 eV with the supercell's settings. Unless it is said below, a deep level stays put while those edges move, so its depth changes by that edge's shift.", "With r²SCAN, VASP also relaxed the states that are stable or nearly so in a larger supercell, of 128 atoms whose images lie 16.1 Å apart, and corrected them likewise. That changed their energies by +0.39 eV at 0. In that cell they and the perfect crystal were last relaxed with four k-points in place of one, which by itself changed their energies by up to 0.20 eV. The results include those changes, while the structures are the first cell's. Any other charge takes the change of the nearest one that was repeated. Counting from the valence-band top, the first cell alone gave no level in the gap. A still larger cell might move the formation energy by up to as much again, either way.", "The defect is neutral at every Fermi level, with no level in the gap.", "At a charge of 0, it has 2 Ge at 1.81 Å.", "From its element at 0 K, whatever else that would form, it costs 2.73 eV less.", "With the Fermi level at the valence-band top, the formation energy is 4.27 eV at a charge of −2. By these runs that charge is never stable, and in a larger cell the defect may not keep it.", "O₂ is taken as no richer than at 1000 K and 1 bar, and all else is at 0 K.", "The chemical potentials rest on energies at 0 K in r²SCAN, by our DFT code, of the elements, the host and any competing phases, each relaxed within its symmetry and searched for lower magnetic states in small cells. Those phases were picked from lists of known and predicted crystals by earlier calculations and learned potentials' estimates, so one may have been missed. Unmeasured cells that seem to be only the host with a little of the guest weren't counted."], "on HSE06": ["Our DFT code then relaxed the perfect cell and two of the defect's structures in HSE06, on the same lattice. The perfect cell's atoms hardly moved. The valence-band top is the perfect cell's highest level, moved by HSE06's step from its k-point to the true top, and the gap of 0.8 eV is HSE06's by our DFT code.", "At each structure's end our DFT code searched for a lower electronic state, with the net spin free. The atoms were held in that search, so it can miss a state that is lower only once they have moved. For the states that count it found none more than 0.03 eV lower.", "With r²SCAN, VASP also relaxed the states that are stable or nearly so in a larger supercell, of 128 atoms whose images lie 16.1 Å apart, and corrected them likewise. That changed their energies by +0.39 eV at 0. In that cell they and the perfect crystal were last relaxed with four k-points in place of one, which by itself changed their energies by up to 0.20 eV. HSE06 wasn't run in that cell, and its energies at those charges are given the same changes. Any other charge takes the change of the nearest one that was repeated.", "The defect is neutral at every Fermi level, with no level found in the gap. No positive state was found to be stable in the gap. No negative state was found to be stable in the gap.", "Counting from the valence-band top, the study from r²SCAN's energies, in the same gap, has no level in the gap.", "At a charge of 0, it has 2 Ge at 1.76 Å.", "The defect's own relaxation in HSE06 gained 0.04 eV at 0 and 0.03 eV at −2."], "on DD-RSH-CAM": ["Our DFT code then relaxed the perfect cell and two of the defect's structures in DD-RSH-CAM, on the same lattice. The perfect cell's atoms hardly moved. The valence-band top is the perfect cell's highest level, moved by DD-RSH-CAM's step from its k-point to the true top, and the gap of 0.7 eV is DD-RSH-CAM's by our DFT code. DD-RSH-CAM's share of exact exchange falls from 100% at short range to 6% at long range, which is the inverse of the crystal's electronic permittivity, and is half way between at 0.4 Å.", "At each structure's end our DFT code searched for a lower electronic state, with the net spin free. The atoms were held in that search, so it can miss a state that is lower only once they have moved. For the states that count it found none more than 0.03 eV lower.", "With r²SCAN, VASP also relaxed the states that are stable or nearly so in a larger supercell, of 128 atoms whose images lie 16.1 Å apart, and corrected them likewise. That changed their energies by +0.39 eV at 0. In that cell they and the perfect crystal were last relaxed with four k-points in place of one, which by itself changed their energies by up to 0.20 eV. DD-RSH-CAM wasn't run in that cell, and its energies at those charges are given the same changes. Any other charge takes the change of the nearest one that was repeated.", "The defect is neutral at every Fermi level, with no level found in the gap. No positive state was found to be stable in the gap. No negative state was found to be stable in the gap.", "Counting from the valence-band top, the study from r²SCAN's energies, in HSE06's gap of 0.8 eV, has no level in the gap.", "At a charge of 0, it has 2 Ge at 1.75 Å.", "The defect's own relaxation in DD-RSH-CAM gained 0.07 eV at 0 and 0.08 eV at −2."]}, "run_times": ["HSE06 single point, with a search for lower states, in our DFT code (54 atoms): 18 s on one H100.", "HSE06 relaxation, with a search for lower states, in our DFT code (54 atoms): 11 s on one H200.", "HSE06 band edges of the host in our DFT code (2 atoms): 11 s on 16 vCPUs (AMD EPYC).", "HSE06 relaxation, with a search for lower states, in our DFT code, 2 runs (55 atoms): 746 to 904 s each on 8 vCPUs (AMD EPYC).", "DD-RSH-CAM single point, with a search for lower states, in our DFT code (54 atoms): 24 s on one H100.", "DD-RSH-CAM relaxation, with a search for lower states, in our DFT code (54 atoms): 11 s on one H200.", "DD-RSH-CAM band edges of the host in our DFT code (2 atoms): 11 s on 16 vCPUs (AMD EPYC).", "DD-RSH-CAM relaxation, with a search for lower states, in our DFT code, 2 runs (55 atoms): 959 to 1,577 s each on 8 vCPUs (AMD EPYC, Intel Xeon).", "HSE06 single point of a reference in our DFT code (2 atoms): 10 s on 8 vCPUs (AMD EPYC).", "r²SCAN single point, with a search for lower states, in our DFT code, 2 runs (54 to 55 atoms): 65 to 109 s each on 8 vCPUs (AMD EPYC, Intel Xeon).", "r²SCAN single point of a reference in our DFT code (2 atoms): 9 s on 8 vCPUs (AMD EPYC)."]}